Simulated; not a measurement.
{"series": "The ions of SiMe₄₋ₙ(iPr)ₙ, in the gas", "what_changes": "the number of Me ligands that iPr replaces, n", "about": "These values are gathered from the members' own records, and the series may have further members that aren't given here. A pair of members is compared in the methods that have both. The methods disagree on it if two put it in opposite orders, each by more than any stated margin, and it's otherwise too close to tell if one is within that margin. Signs are counted likewise. A percentage is null where the mean size is within the margin. Agreement between methods doesn't show that they're right.", "quantities": [{"quantity": "the vertical ionisation energy, in eV", "methods_and_checks": ["Single points in PySCF, in a triple-zeta basis with diffuse functions (quadruple zeta for CCSD(T)), on ωB97X-D3(BJ) structures, with a shared spin–orbit shift and, unless the value is vertical, zero-point energy. A member may never have been made. The check that follows covers only the members that are marked as within it. On 58 measured vertical ionisation energies of main-group molecules (all closed-shell, and mostly halides, hydrides and organics), ωB97M-V is off by a mean of 0.14 eV (1.3%), which passes the limit of 3% that was set beforehand, as do its trends."], "members": [{"member": "SiMe4", "ωB97M-V": 10.4, "PBE0-D3(BJ)": 10.12, "r²SCAN-D4": 9.9, "B2GP-PLYP-D3(BJ)": 10.42, "CCSD(T)": 10.64}, {"member": "SiMe3(iPr)", "ωB97M-V": 9.53, "PBE0-D3(BJ)": 9.28, "r²SCAN-D4": 9.12, "B2GP-PLYP-D3(BJ)": 9.51, "CCSD(T)": 9.67}, {"member": "Si(iPr)4", "ωB97M-V": 9.12, "PBE0-D3(BJ)": 8.7, "r²SCAN-D4": 8.39, "B2GP-PLYP-D3(BJ)": 9.0}], "agreement": {"margin": 0.05, "all methods": {"on_each_member's_sign": {"agree": 3, "disagree": 0}, "on_each_pair's_order": {"agree": 3, "disagree": 0}}, "PBE0-D3(BJ) against ωB97M-V": {"on_each_member's_sign": {"agree": 3, "disagree": 0}, "on_each_pair's_order": {"agree": 3, "disagree": 0}, "mean_difference": -0.317, "mean_absolute_difference_as_percent_of_the_mean_size": 3.3, "mean_absolute_difference_in_changes_between_members_as_percent_of_their_mean_size": 13.3}, "r²SCAN-D4 against ωB97M-V": {"on_each_member's_sign": {"agree": 3, "disagree": 0}, "on_each_pair's_order": {"agree": 3, "disagree": 0}, "mean_difference": -0.547, "mean_absolute_difference_as_percent_of_the_mean_size": 5.6, "mean_absolute_difference_in_changes_between_members_as_percent_of_their_mean_size": 25.0}, "B2GP-PLYP-D3(BJ) against ωB97M-V": {"on_each_member's_sign": {"agree": 3, "disagree": 0}, "on_each_pair's_order": {"agree": 3, "disagree": 0}, "mean_difference": -0.04, "mean_absolute_difference_as_percent_of_the_mean_size": 0.6, "mean_absolute_difference_in_changes_between_members_as_percent_of_their_mean_size": 10.9}, "CCSD(T) against ωB97M-V": {"on_each_member's_sign": {"agree": 2, "disagree": 0}, "on_each_pair's_order": {"agree": 1, "disagree": 0}, "mean_difference": 0.19, "mean_absolute_difference_as_percent_of_the_mean_size": 1.9, "mean_absolute_difference_in_changes_between_members_as_percent_of_their_mean_size": 11.5}}}, {"quantity": "the adiabatic ionisation energy, in eV", "methods_and_checks": ["Single points in PySCF, in a triple-zeta basis with diffuse functions (quadruple zeta for CCSD(T)), on ωB97X-D3(BJ) structures, with a shared spin–orbit shift and, unless the value is vertical, zero-point energy. A member may never have been made. Each ion has the lowest form that any start reached. Other isomers weren't searched for, and may lie lower. The check that follows covers only the members that are marked as within it. On 34 measured adiabatic ionisation energies of main-group molecules (mostly small hydrides, halides and alkyls, and none of Ga, In, Sn or Zn), ωB97M-V is off by a mean of 0.16 eV (1.6%), which passes the limit of 3% that was set beforehand, as do its trends."], "members": [{"member": "SiMe4", "ωB97M-V": 9.32, "PBE0-D3(BJ)": 9.18, "r²SCAN-D4": 9.07, "B2GP-PLYP-D3(BJ)": 9.29, "CCSD(T)": 9.43}, {"member": "SiMe3(iPr)", "ωB97M-V": 8.45, "PBE0-D3(BJ)": 8.27, "r²SCAN-D4": 8.15, "B2GP-PLYP-D3(BJ)": 8.44, "CCSD(T)": 8.61}, {"member": "Si(iPr)4", "ωB97M-V": 8.17, "PBE0-D3(BJ)": 7.96, "r²SCAN-D4": 7.84, "B2GP-PLYP-D3(BJ)": 8.16}], "agreement": {"margin": 0.05, "all methods": {"on_each_member's_sign": {"agree": 3, "disagree": 0}, "on_each_pair's_order": {"agree": 3, "disagree": 0}}, "PBE0-D3(BJ) against ωB97M-V": {"on_each_member's_sign": {"agree": 3, "disagree": 0}, "on_each_pair's_order": {"agree": 3, "disagree": 0}, "mean_difference": -0.177, "mean_absolute_difference_as_percent_of_the_mean_size": 2.0, "mean_absolute_difference_in_changes_between_members_as_percent_of_their_mean_size": 6.1}, "r²SCAN-D4 against ωB97M-V": {"on_each_member's_sign": {"agree": 3, "disagree": 0}, "on_each_pair's_order": {"agree": 3, "disagree": 0}, "mean_difference": -0.293, "mean_absolute_difference_as_percent_of_the_mean_size": 3.4, "mean_absolute_difference_in_changes_between_members_as_percent_of_their_mean_size": 7.0}, "B2GP-PLYP-D3(BJ) against ωB97M-V": {"on_each_member's_sign": {"agree": 3, "disagree": 0}, "on_each_pair's_order": {"agree": 3, "disagree": 0}, "mean_difference": -0.0167, "mean_absolute_difference_as_percent_of_the_mean_size": 0.2, "mean_absolute_difference_in_changes_between_members_as_percent_of_their_mean_size": 1.7}, "CCSD(T) against ωB97M-V": {"on_each_member's_sign": {"agree": 2, "disagree": 0}, "on_each_pair's_order": {"agree": 1, "disagree": 0}, "mean_difference": 0.135, "mean_absolute_difference_as_percent_of_the_mean_size": 1.5, "mean_absolute_difference_in_changes_between_members_as_percent_of_their_mean_size": 5.7}}}, {"quantity": "the peak of the total cross section for ionisation by electrons, in Å²", "methods_and_checks": ["The binary-encounter-Bethe (BEB) model, on PySCF's Hartree–Fock orbitals with its threshold moved to DFT's ionisation energy, or on G₀W₀'s levels from ωB97X-D3(BJ). Both have core potentials beyond Ne. On 13 measured peak cross sections of main-group molecules (etchants, CO2 and halides of Si, Ga, Ge and Sn), BEB on Hartree–Fock's levels is off by a mean of 1.54 Å² (20.6%), and it misses the limits that were set beforehand (20% in values, 50% in their differences, and 85% of those with the right sign). On those 13, BEB on G₀W₀'s levels is off by 22.7%, and misses the limits too. On 7 more (alcohols, oxides of nitrogen and C2H2), which are too few to judge, the two are off by 12.5% and 20.6%, or 16.1% and 19.5% with a rough value for SiMe4."], "members": [{"member": "SiMe4", "BEB on Hartree–Fock's levels": 15.5, "BEB on G₀W₀'s levels": 16.5}, {"member": "SiMe3(iPr)", "BEB on Hartree–Fock's levels": 20.1, "BEB on G₀W₀'s levels": 22.4}, {"member": "Si(iPr)4", "BEB on Hartree–Fock's levels": 36.1, "BEB on G₀W₀'s levels": 40.2}], "agreement": {"BEB on G₀W₀'s levels against BEB on Hartree–Fock's levels": {"on_each_member's_sign": {"agree": 3, "disagree": 0}, "on_each_pair's_order": {"agree": 3, "disagree": 0}, "mean_difference": 2.47, "mean_absolute_difference_as_percent_of_the_mean_size": 10.3, "mean_absolute_difference_in_changes_between_members_as_percent_of_their_mean_size": 15.0}}}, {"quantity": "the mean static electronic polarisability, in Å³", "methods_and_checks": ["ωB97M-V without its VV10 term, in PySCF, with all electrons in x2c-TZVPPall and diffuse functions. The polarisability is the electronic part alone, from the dipole in small static fields. The check that follows covers only the members that are marked as within it. On 16 measured polarisabilities (of hydrides, halides, three metallocenes and OsO4), ωB97M-V is off by a mean of 0.31 Å³ (3.6%), which passes the limit of 6% that was set beforehand, as do its trends."], "members": [{"member": "SiMe4", "ωB97M-V": 11.6}, {"member": "SiMe3(iPr)", "ωB97M-V": 15.2}, {"member": "Si(iPr)4", "ωB97M-V": 25.6}]}]}